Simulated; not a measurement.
{"formula": "PuHCl4", "space_group": "P-1", "property": "magnetic ground state among collinear orders", "method": {"name": "r²SCAN+rVV10", "program": "dft", "known_error": "On compounds of Ce, Yb and the actinides in our tests, it told rightly whether a magnet has a net moment or is an antiferromagnet in 29 of 41, and gave moments to 30 of 43 that have no magnetic order."}, "notes": ["The moments are spins alone, and a site's is that within a sphere whose radius is about 0.4 of its atom's shortest bond.", "The values with spin–orbit coupling rest on a further run, with no atom moved and the spins started along c. All the others leave it out. A small change in an actinide's spin doesn't show that the coupling matters little.", "A partly filled 5f shell has several states in r²SCAN, and a calculation can end in one that is up to 0.1 eV per atom above the lowest, with another gap and another ranking of the magnetic orders. An order of the 5f electrons can distort a crystal far more here than it really does: in our tests it strained a cubic one by 3.5%.", "The moments on plutonium are the spins alone, without the orbital moment, which opposes the spin and is usually as large or larger. The real moments on plutonium, and their order, may be quite different, or they may vanish. With five 5f electrons plutonium's real moment is about 1 μB at most, and with six it is zero, so a larger spin here doesn't mean a larger real moment.", "r²SCAN puts the filled 5f levels of plutonium too high and the empty ones too low, so the real gap may be much wider than r²SCAN's, as it was by 1.5 to 2 eV in our tests of three dioxides.", "With spin–orbit coupling a gap in r²SCAN+rVV10 is usually too narrow, so it needn't be nearer the real one than the gap without."], "caution": "Some of these results are doubtful; see the notes after them.", "values": {"magnetic_order": "ferromagnetic", "kind_of_order_is_decided_in_this_method": false, "net_moment_μB_per_formula_unit": 5.0, "magnetisation_T": 0.41, "site_moments_μB": {"Pu": 4.7}, "with_spin_orbit": {"sizes_of_spin_moments_μB": {"Pu": 4.53}, "net_spin_moment_μB_per_formula_unit": 4.85}, "without_it_on_the_same_k_points": {"sizes_of_spin_moments_μB": {"Pu": 4.7}, "net_spin_moment_μB_per_formula_unit": 5.0}, "list_of_orders": [{"order": "parallel spins", "energy_meV_per_magnetic_atom": 0}, {"order": "spins opposed in none of the Pu–Pu pairs at 4.29 Å, none at 4.35 Å, none at 4.56 Å and all at 6.23 Å", "energy_meV_per_magnetic_atom": 0.1}, {"order": "spins opposed in none of the Pu–Pu pairs at 4.29 Å, none at 4.35 Å, all at 4.56 Å and all at 6.23 Å", "energy_meV_per_magnetic_atom": 0.4}, {"order": "spins opposed in none of the Pu–Pu pairs at 4.29 Å, all at 4.35 Å, none at 4.56 Å and none at 6.23 Å", "energy_meV_per_magnetic_atom": 1.2}, {"order": "spins opposed in all of the Pu–Pu pairs at 4.29 Å, none at 4.35 Å, none at 4.56 Å and none at 6.23 Å", "energy_meV_per_magnetic_atom": 1.5}]}, "structure": {"cell": {"a": 6.227, "b": 7.086, "c": 7.165, "alpha": 108.33, "beta": 102.09, "gamma": 97.78}, "sites": [["Pu", "2i", 0.0223, 0.3091, 0.1855], ["H", "2i", 0.4517, 0.2052, 0.4743], ["Cl", "2i", 0.2404, 0.077, 0.9393], ["Cl", "2i", 0.2497, 0.1007, 0.4495], ["Cl", "2i", 0.2723, 0.6125, 0.5688], ["Cl", "2i", 0.2756, 0.6055, 0.0914]], "relaxed_in": "r²SCAN+rVV10", "starting_structure": "a calculated one from the Alexandria database"}, "ground_state": {"method": "r²SCAN+rVV10", "program": "dft", "energy_above_hull_meV_per_atom": 53}, "notes_on_the_results": {"notes": ["By their coarse meshes of k-points, the list's energies can be several meV off.", "The crystal's relaxation began in space group C2/c with 12 atoms in the primitive cell, and didn't keep that symmetry.", "The magnetic order is undecided, since the lowest states are too close to rank with confidence. One of them has opposed spins and no net moment, and the values are for another.", "This is the lowest state found from 29 collinear starts. The list's distances and energies, per Pu, are from rougher runs with fewer k-points, on one structure close to the final one. The gap depends on the order: in r²SCAN+rVV10 and on the same k-points, another tied state, with opposed spins and no net moment, has a gap that is 0.06 eV wider. In the rougher runs, an opposed order at +3.0 meV per Pu has a gap in r²SCAN+rVV10 that is 0.13 eV wider than parallel spins'. The list leaves out further states, from +2.4 up.", "The states in the list of orders may have different fillings of the f orbitals, and much of their differences in energy may not be a coupling of the spins.", "Parallel spins gain 453 meV per Pu by a distortion that changes the crystal's symmetry, to which an opposed order led. Much of that gain may come from another filling of the f orbitals, and not from the atoms' moves."]}}